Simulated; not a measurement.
{"fragment": "BOC(CF3)(CHC(CF3)(O))", "formula": "BC5HO2F6", "face": "Ir(100)", "about": "Part of a network of reactions for the thermal atomic layer deposition of Ir on itself. The slab was cut from the crystal at rev-vdW-DF2's lattice (a = 3.859 Å), and is 7.7 Å thick, with its lowest 60% of atoms held. In rev-vdW-DF2 its surface energy is 22% above that of the lowest face that was tried, (111). In rev-vdW-DF2's tests of this slab with Cl, CO and an adatom, a finer k-mesh than the energies' moved an energy of adsorption by up to 0.009 eV (0.5%), a wider cell (where the site was the same) by 0.02 eV (0.9%), and more held layers by 0.06 eV (3.3%), where the percentages are of those energies' mean size. This face is as it was cut. A real clean Ir(100) takes on a denser, nearly hexagonal top layer, which many adsorbates undo, and which wasn't calculated.", "method": "Plane-wave PAW DFT. rev-vdW-DF2 made the structures and vibrations, from starts that learned potentials proposed, and r²SCAN+rVV10, optB88-vdW and RPBE are single points on those structures. optB88-vdW is close kin to rev-vdW-DF2, so their agreement shows little, and RPBE has no dispersion, so it binds large fragments too weakly. A star marks what is adsorbed. Each fragment is alone in its cell on a clean face, where a film that grows is crowded and rough. Energies are electronic, with no zero-point energy unless they say so. The slab is Ir125, with its lowest 75 atoms held, in a cell of 1.86 nm² by 25 Å, with a dipole correction. Its k-mesh is 2×2 shifted for structures and 3×3 shifted for energies, which are extrapolated from a Gaussian smearing of 0.2 eV. Each energy had a search for lower electronic states. rev-vdW-DF2's also tested for a magnet, and the other methods have spin only where it found one. Free molecules and solids were relaxed in rev-vdW-DF2 too, in cells and meshes of their own, and each method has one cutoff for them and the slab. Atoms count as bonded within 1.22 times the sum of their covalent radii plus 0.1 Å, and hollows of different stacking aren't told apart. Wavenumbers are with the slab held still, so by the reduced mass the stretch of a bond to one of its atoms is too low, by up to about half where that atom is much the lighter.", "search": "The learned potential PET-MAD relaxed 112 starts, which were made by docking it at random sites. It then tried 96 changes to the lowest. Another learned potential relaxed 144 more starts. DFT relaxed 4 of the proposed structures.", "known_errors": ["Against 9 binding energies of H, O and small molecules on Ru, Rh and Ir, derived from measurements, the mean absolute error was 0.33 eV (29% of the mean size) in rev-vdW-DF2, 0.49 (43%) in r²SCAN+rVV10, 0.33 (29%) in optB88-vdW and 0.29 (25%) in RPBE. In rev-vdW-DF2, all of them were too strong. RPBE's error is mostly that of NH₃ and two alkanes, which it binds too weakly or not at all. In rev-vdW-DF2, 7 differences between them of over 0.2 eV (0.61 on average) were 25% off, and 100% had the right sign. So rev-vdW-DF2 missed our pass mark (0.2 eV and 25%, with differences under 50% off and 85% right in sign). Trends between faces are barely tested. No measured case had a halogen, a precursor or a large ligand, or was on Mo or a compound.", "A random 75 early fragments were searched again, about three times as hard and from another seed. In rev-vdW-DF2 that found a state over 0.1 eV lower (3% of a mean formation energy) in 6 of them, by at most 0.8 eV. The larger ones among them had had about 50 to 65 starts on PET-MAD, where later ones have 112."], "first_starts_that_became_something_else_on_PET-MAD": {"BOC(CF2)(CHC(CF3)(O))* + F*": 3, "cyclo[BC(CF3)(CHC(CF3)(O))O]*": 2, "BOC(CF)(CHC(CF3)(O))* + 2 F*": 2, "BOCF(CF3)(CHC(CF)(O))* + F*": 1, "others": 8}, "formation_energy_eV": {"reaction": "BH3(g) + 2 H2O(g) + 5 CH4(g) + 6 HF(g) → BOC(CF3)(CHC(CF3)(O))* + 16 H2(g)", "rev-vdW-DF2": 5.41, "r²SCAN+rVV10": 5.55, "optB88-vdW": 5.34, "RPBE": 9.11, "range": "3.77 eV, 59% of their mean size (0.21 eV without RPBE)", "signs": "agree"}, "in_rev-vdW-DF2": {"bonded": "B to 4 Ir; C to 1 Ir (×2); C to 2 Ir; O to 1 Ir", "bonds_to_the_slab_Å": {"B1–Ir(s)": [2.2, 2.24, 2.24, 2.34], "C3–Ir(s)": [2.09], "C4–Ir(s)": [2.41, 2.45], "C6–Ir(s)": [2.15], "O7–Ir(s)": [2.03]}, "own_bonds_Å": {"B1–O2": 1.41, "O2–C3": 1.44, "C3–C4": 1.47, "C4–C6": 1.48, "C6–O7": 1.36, "C6–C8": 1.54, "C8–F9": 1.35, "C8–F10": 1.35, "C8–F11": 1.35, "C3–C12": 1.53, "C12–F13": 1.35, "C12–F14": 1.35, "C12–F15": 1.35}, "bader_charge_e": -0.51, "bader_charges_e": {"B1": 0.91, "O2": -1.22, "C3": 0.39, "C4": -0.1, "C6": 0.55, "O7": -0.94, "C8": 1.77, "F9": -0.61, "F10": -0.64, "F11": -0.64, "C12": 1.79, "F13": -0.63, "F14": -0.61, "F15": -0.63}, "work_function_eV": {"clean": 5.81, "with_it": 6.0}, "d_band_centre_of_the_bonded_atoms_when_clean_eV": -2.03, "largest_move_of_a_slab_atom_Å": 0.15, "wavenumbers_cm-1": "51 55 60 65 73 83 110 160 188 224 237 248 285 302 348 369 380 395 418 459 473 486 515 541 561 593 675 684 722 762 783 895 938 963 1065 1078 1084 1095 1106 1115 1168 1176 1251 1328 3046", "poses_and_their_eV_above_it_on_the_structures_mesh": [["B to 4 Ir; C to 1 Ir (×3); O to 2 Ir", 0.0], ["B to 4 Ir; C to 1 Ir (×2); C to 2 Ir; O to 1 Ir", 0.0], ["B to 4 Ir; C to 1 Ir (×3); O to 2 Ir", 0.06], ["B to 4 Ir; C to 1 Ir (×3); O to 1 Ir", 0.12]], "structure_Å": "B1 0.00 0.00 1.23; O2 -0.43 -0.35 2.52; C3 -1.23 -1.51 2.22; C4 -2.67 -1.25 2.08; H5 -2.93 -0.22 2.36; C6 -3.85 -2.15 2.08; O7 -3.76 -3.50 2.00; C8 -4.91 -1.75 3.13; F9 -4.47 -2.12 4.36; F10 -5.13 -0.42 3.17; F11 -6.09 -2.36 2.92; C12 -0.71 -2.64 3.11; F13 -1.24 -3.85 2.83; F14 -1.02 -2.34 4.39; F15 0.63 -2.75 3.03; Ir(s) -1.28 -1.47 0.13; Ir(s) -1.33 1.33 0.01; Ir(s) 1.41 -1.41 0.02; Ir(s) 1.37 1.28 0.07; Ir(s) -4.10 -1.38 0.09; Ir(s) -4.05 -4.15 0.10"}, "run_times": ["a search for a fragment's poses with the learned potential PET-MAD (140 atoms): 1,342 s on 16 vCPUs (AMD EPYC).", "relaxations with a learned potential, and not DFT (140 atoms): 33 s on one shared H100.", "rev-vdW-DF2 relaxation of a slab, 5 runs (125 to 140 atoms): 186 to 481 s each on 16 vCPUs (AMD EPYC, Intel Xeon).", "a run of the DFT code that needed more memory, 3 runs (125 to 140 atoms): 357 to 1,359 s each on 16 vCPUs (AMD EPYC, Intel Xeon).", "rev-vdW-DF2 single point on a slab, with a search for lower electronic states, 3 runs (125 to 140 atoms): 603 to 863 s each on 32 vCPUs (AMD EPYC, Intel Xeon).", "r²SCAN+rVV10 single point on a slab, with a search for lower electronic states, 2 runs (125 to 140 atoms): 405 to 546 s each on 16 vCPUs (AMD EPYC).", "optB88-vdW single point on a slab, with a search for lower electronic states, 2 runs (125 to 140 atoms): 155 to 222 s each on 16 vCPUs (AMD EPYC).", "RPBE single point on a slab, with a search for lower electronic states, 2 runs (125 to 140 atoms): 168 to 231 s each on 16 vCPUs (AMD EPYC, Intel Xeon).", "rev-vdW-DF2 single point on a slab, with a search for lower electronic states (125 atoms): 291 s on 16 vCPUs (Intel Xeon).", "rev-vdW-DF2 force constants of an adsorbate by finite differences in the DFT code, 3 runs (140 atoms): 1,487 to 1,552 s each on 16 vCPUs (AMD EPYC, Intel Xeon)."]}